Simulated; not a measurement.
{"material": "amorphous Sc₂O₃", "defect": "interstitial Li", "method": "These results are calculated by density functional theory, in the hybrid HSE06 unless a key names another functional. The film is modelled by 6 periodic cells, with no surface, which were chosen from 11 for a low energy and a wide gap. First the learned potential PET-MAD-S 1.6 quenched them from the melt at about 300 K/ps, with springs to keep hot anions from pairing. r²SCAN then aged each by keeping whichever of over 100 local disturbances lowered it, and r²SCAN+rVV10 relaxed it to zero stress. Plain r²SCAN then relaxed its atoms once more. Each site is a random hollow of a cell. The film only relaxes about the defect, and isn't melted or annealed with it, so an impurity that was there during growth may be bonded otherwise. The search can move the defect by a bond or more, and to another place at each charge. Our plane-wave PAW DFT code relaxed each charge at fixed volume and spin, first in r²SCAN (500 eV) from distorted starts and from the neighbouring charges' structures, and then in HSE06 (450 eV) from the best of those, at Γ. Spin–orbit coupling and zero-point motion are left out. Charged cells have Kumagai and Oba's correction, and vertical levels that of Gake et al., both in our own code, with the film's dielectric constants from perturbation theory in r²SCAN, at Γ in one to three of its cells.", "known_error": "In our tests, mostly on vacancies, H and main-group guests in oxides and nitrides, a site's thermodynamic level in HSE06 moved by 0.05 eV in VASP at the same structures (root mean square), by 0.2 in a cell four times as large, and by 0.2 with 60% more starts, which moved a mean of six sites by 0.1. Most hardly moved, and a few by 1 eV or more. Those starts moved HSE06's vertical levels by 0.4 eV, and formation energies in both HSE06 and r²SCAN by 0.2, apart from two sites in Si₃N₄. Where we compared them, HSE06's gaps of such cells lay from about 1.5 eV under measured ones (SiO₂ and AlN) to about 1 over (Nb₂O₅), so whether a level near an edge is in a real film's gap isn't settled.", "check_against_measurements": "In HSE06, eleven vertical levels in amorphous oxides were 0.9 eV from measured absorption, photoemission and detrapping energies (root mean square), which misses our bar of 0.6, though an absorption also has the attraction that these leave out. The error in a change was 1.2 eV, against 2.1 for predicting none. HSE06's thermodynamic levels in two silicate glasses failed against redox potentials in melts: under 80% of pairs were in order, and changes were worse than predicting none. A melt compensates each charge and these cells don't, and the errors follow the defect's charge, by about 1 eV for each unit.", "definitions": "A level is the Fermi level at which two relaxed charges are equal in energy, whatever barrier lies between them. A vertical level keeps the atoms of its first charge, and has no attraction between electron and hole. Each method's edges are its own highest filled and lowest empty levels of the same cell with nothing added. They can be tail states, and they and the film's own traps can lie on the miscoordinated atoms that a fast quench leaves. U is the level at which a charge gains an electron less that at which it loses one. It is given only at sites where every carrier is on or beside the defect, and the spin on the Li changes in both steps with no bond between anions made or broken, so its mean needn't be the difference of the mean levels. A carrier counts as spread if under about half of it lies in a sphere of 15 atoms' volume. So small a cell can't hold a shallow, hydrogen-like state. A state with no unpaired electron is spin-restricted. Each method has its own state of each charge, which is the lowest that it found, except that one with a spread carrier has to be 0.7 eV lower to count, and one with a carrier trapped elsewhere 0.5 eV. Charges that weren't tried can be lower, as the film itself can trap further carriers. A bond is any contact within 0.45 Å of the covalent radii's sum that no third atom bridges at over 80°. Formation energies have the Fermi level at the method's own valence edge, and exchange atoms with bcc Li. They leave out what the glass itself gained, where undoing the defect shows a gain. If the Li held all the change, its formal valence would be the charge. An atom's spin or share is that in its Voronoi cell.", "charges_tried": ["+1", "0"], "site": "2 of 6", "place_angstrom": [7.05, 3.26, 2.69], "the_host_cells_atoms_by_number_of_bonds_in_r2scan": {"O": {"3": 11, "4": 45, "5": 7}, "Sc": {"5": 8, "6": 30, "7": 4}}, "structure_before_relaxing_made_from_the_r2scan_host": {"lattice_angstrom": [[10.679, -0.24, -0.028], [-0.235, 10.701, 0.098], [-0.025, 0.101, 10.913]], "positions_angstrom": {"O1": [5.92, 8.95, 7.25], "O2": [6.5, 0.96, 1.56], "O3": [4.73, 3.15, 10.09], "O4": [3.81, 9.25, 5.46], "O5": [9.81, 4.94, 9.51], "O6": [1.84, 2.61, 9.66], "O7": [7.62, 6.35, 4.8], "O8": [2.94, 4.02, 7.15], "O9": [4.9, 6.62, 2.49], "O10": [10.43, 7.69, 9.77], "O11": [0.27, 3.4, 7.5], "O12": [9.78, 7.19, 1.46], "O13": [8.66, 9.43, 6.65], "O14": [5.4, 3.87, 2.18], "O15": [4.37, 1.11, 4.86], "O16": [0.79, 4.89, 5.34], "O17": [3.0, 8.47, 8.51], "O18": [10.64, 4.6, 1.45], "O19": [6.37, 9.04, 4.39], "O20": [2.04, 5.55, 9.33], "O21": [6.69, 1.15, 6.98], "O22": [1.56, 1.5, 5.84], "O23": [7.28, 8.79, 1.49], "O24": [6.85, 0.42, 9.81], "O25": [7.48, 5.99, 2.14], "O26": [5.34, 8.42, 10.46], "O27": [2.29, 5.14, 2.94], "O28": [6.1, 3.7, 5.0], "O29": [8.24, 4.05, 6.85], "O30": [1.29, 0.36, 8.32], "O31": [7.5, 6.68, 7.44], "O32": [1.8, 9.59, 10.68], "O33": [0.9, 9.57, 5.97], "O34": [9.41, 0.89, 8.47], "O35": [2.54, 3.85, 0.85], "O36": [9.06, 3.63, 4.31], "O37": [9.48, 1.37, 5.72], "O38": [9.7, -0.19, 11.23], "O39": [3.92, 1.31, 7.78], "O40": [8.08, 3.59, 1.12], "O41": [8.03, 8.69, 9.21], "O42": [1.45, 1.08, 0.92], "O43": [2.27, 7.43, 3.95], "O44": [7.36, 2.96, 9.67], "O45": [1.53, 10.26, 3.21], "O46": [9.19, 9.48, 3.32], "O47": [4.82, 6.32, 5.17], "O48": [4.97, 6.29, 7.97], "O49": [2.33, 6.69, 6.5], "O50": [10.19, 6.74, 4.07], "O51": [10.32, 6.41, 6.93], "O52": [7.57, 6.5, 10.36], "O53": [10.01, 2.49, 10.49], "O54": [8.98, 1.26, 2.2], "O55": [6.88, 1.05, 4.25], "O56": [2.14, 6.92, 0.93], "O57": [3.67, 1.61, 2.14], "O58": [4.33, 9.41, 2.17], "O59": [0.57, 2.4, 3.29], "O60": [5.45, 3.69, 7.64], "O61": [4.99, 5.65, 10.79], "O62": [4.11, 0.42, 10.58], "O63": [3.42, 3.53, 4.47], "Sc64": [9.56, 3.13, 2.46], "Sc65": [4.39, 2.8, 6.05], "Sc66": [9.19, 6.71, 8.6], "Sc67": [9.34, 5.32, 5.41], "Sc68": [2.61, 10.26, 1.5], "Sc69": [2.02, 2.23, 7.72], "Sc70": [4.03, 4.77, 8.87], "Sc71": [5.4, 2.01, 3.08], "Sc72": [3.97, 7.75, 6.91], "Sc73": [6.36, 5.16, 6.64], "Sc74": [5.76, 1.93, 8.77], "Sc75": [3.26, 2.12, 0.15], "Sc76": [9.01, 8.55, 0.05], "Sc77": [5.55, 10.08, 0.5], "Sc78": [1.72, 7.7, 9.99], "Sc79": [8.94, 5.42, 0.62], "Sc80": [-0.39, 10.89, 6.84], "Sc81": [1.17, 5.24, 7.44], "Sc82": [2.37, 3.09, 2.8], "Sc83": [7.77, 2.39, 5.55], "Sc84": [7.61, 10.4, 8.22], "Sc85": [6.18, 7.11, 0.94], "Sc86": [0.82, 4.22, 10.56], "Sc87": [7.37, 8.13, 5.98], "Sc88": [0.87, 7.71, 5.48], "Sc89": [8.61, 7.55, 3.05], "Sc90": [3.53, 5.56, 1.33], "Sc91": [5.51, 10.53, 5.68], "Sc92": [6.29, 7.58, 8.94], "Sc93": [2.85, 10.33, 9.07], "Sc94": [9.14, 3.12, 8.57], "Sc95": [0.04, 0.42, 2.34], "Sc96": [6.23, 3.95, 0.29], "Sc97": [0.89, 6.57, 2.48], "Sc98": [4.29, 8.16, 3.73], "Sc99": [7.44, 10.43, 3.02], "Sc100": [6.1, 5.31, 3.58], "Sc101": [2.54, -0.04, 4.89], "Sc102": [2.83, 5.45, 4.86], "Sc103": [0.22, 2.91, 5.29], "Sc104": [8.21, 1.5, 0.21], "Sc105": [0.36, 1.0, 10.06], "Li106": [7.05, 3.26, 2.69]}}, "gap_in_hse06_ev": 5.66, "gap_in_r2scan_ev": 4.41, "levels": [{"charges": "+1/0", "above_valence_edge_in_hse06_ev": 4.94, "below_conduction_edge_in_hse06_ev": 0.73, "above_valence_edge_in_r2scan_ev": 4.11, "notes_on_hse06": ["Here a carrier lies mainly on the film's atoms beyond the defect's first neighbours at charge 0, in a trap that the film has anyway or that the defect made."]}], "states_in_hse06": [{"charge": "+1", "unpaired_electrons": 0, "lowest_of_the_charges_tried_at_fermi_levels": "below 4.94 eV", "formation_energy_in_r2scan_ev": -3.24, "correction_included_in_hse06_ev": 0.1, "bonds_of_the_added_Li": "O at 1.89, O at 1.94, O at 1.98, O at 2.13, O at 2.14 Å", "other_minima": [{"uncorrected_energy_over_this_in_hse06_ev": 0.14, "unpaired_electrons": 0}], "unpaired_electrons_tried_in_either_method": [0], "starts": {"HSE06": 2, "r²SCAN": 7}, "largest_force_ev_per_angstrom": 0.014, "relaxed_positions_of_atoms_that_moved_over_0.15_angstrom": {"O2": [6.68, 0.87, 1.38], "O14": [5.7, 3.74, 2.29], "O15": [4.28, 1.12, 5.06], "O55": [6.77, 1.19, 4.12], "Sc65": [4.36, 2.84, 6.22], "Sc71": [5.03, 2.22, 3.47], "Sc104": [8.28, 1.38, 0.09], "Li106": [7.3, 2.34, 2.39]}}, {"charge": "0", "unpaired_electrons": 1, "carriers": "some trapped elsewhere in the film", "lowest_of_the_charges_tried_at_fermi_levels": "above 4.94 eV", "formation_energy_in_r2scan_ev": 0.87, "bonds_of_the_added_Li": "O at 1.88, O at 1.88, O at 1.96, O at 2.04, O at 2.27 Å", "atoms_with_most_spin": [{"atom": "Sc96", "spin": 0.42, "from_the_added_atom_angstrom": 2.8, "bonds": "O at 2.07, O at 2.08, O at 2.10, O at 2.14, O at 2.22 Å"}, {"atom": "Sc79", "spin": 0.28, "from_the_added_atom_angstrom": 3.9, "bonds": "O at 2.06, O at 2.13, O at 2.14, O at 2.18, O at 2.26, O at 2.27 Å"}], "other_minima": [{"uncorrected_energy_over_this_in_hse06_ev": 0.13, "unpaired_electrons": 1}], "unpaired_electrons_tried_in_either_method": [1], "starts": {"HSE06": 3, "r²SCAN": 10}, "largest_force_ev_per_angstrom": 0.033, "relaxed_positions_of_atoms_that_moved_over_0.15_angstrom": {"O2": [6.68, 0.84, 1.4], "O14": [5.64, 3.78, 2.35], "O15": [4.27, 1.12, 5.07], "O40": [8.11, 3.42, 1.22], "O41": [8.06, 8.83, 9.13], "O52": [7.73, 6.76, 10.35], "O55": [6.76, 1.2, 4.12], "Sc65": [4.37, 2.85, 6.23], "Sc71": [5.02, 2.23, 3.48], "Sc79": [8.82, 5.32, 0.57], "Sc96": [6.27, 3.82, 0.36], "Sc104": [8.27, 1.37, 0.12], "Li106": [7.32, 2.25, 2.46]}}]}